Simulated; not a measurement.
{"formula": "Ag2CdZn3Ga2S8", "space_group": "P1", "property": "surface energy and band edges", "of": {"face": "(0 0 1)", "terminations": ["S, with CdZn at 0.12 Å beneath it as cut", "AgGaS2, with S at 1.79 Å beneath it as cut"]}, "method": {"name": "r²SCAN on a slab, with HSE06 for the band edges that are marked so", "program": "dft", "known_error": "In our tests on ten faces, ionisation energies were on average 0.4 eV off in HSE06 and 0.8 in r²SCAN, and up to 1.1 and 1.7 too low (MgO), and seven faces' affinities 0.3 and 0.4 eV off on average, and up to 0.9 and 1.2; the surface energy is untested."}, "notes": ["The cut breaks 2.3 Ag–S (2.55 Å), 2.3 Cd–S (2.51 Å), 2.3 Ga–S (2.28 Å) and 2.3 Zn–S (2.37 Å) bonds per nm², for the two new faces together.", "The slab's two sides differ, so its energy and stress are their means, and any pair of numbers is in the order of the terminations.", "The slab is bare and stoichiometric. A learned potential (PET-OMat) chose its cut and starting positions, from which r²SCAN relaxed it, with its middle held. A reconstruction may have been missed.", "The remaining notes are on the crystal's structure and ground state.", "r²SCAN puts Cu's and Ag's filled d levels too high, so such a compound's gap is typically 0.6 to 1.1 eV too narrow, and can close."], "values": {"mean_surface_energy_J_per_m2": 0.44, "ionisation_energy_eV": [6.19, 6.13], "electron_affinity_eV": [4.19, 4.13], "ionisation_energy_hse06_eV": [6.64, 6.58], "electron_affinity_hse06_eV": [3.98, 3.92], "mean_tensile_surface_stress_averaged_over_directions_N_per_m": 0.3, "outer_atoms_move_out_from_slab_middle_A": [{"S": 0.35}, {"S": {"least": -0.06, "greatest": 0.23}, "Ag": -0.42, "Ga": -0.54}]}, "structure": {"cell": {"a": 6.421, "b": 6.683, "c": 7.917, "alpha": 90.15, "beta": 90.03, "gamma": 89.86}, "sites": [["Ag", "1a", 0, 0, 0], ["Ag", "1a", 0.4882, 0.3203, 0.515], ["Cd", "1a", 0.9903, 0.4999, 0.2605], ["Zn", "1a", 0.4889, 0.8412, 0.2557], ["Zn", "1a", 0.4868, 0.833, 0.7584], ["Zn", "1a", 0.9888, 0.4995, 0.7581], ["Ga", "1a", 0.4896, 0.3445, 1.0032], ["Ga", "1a", 0.985, 0.9879, 0.5137], ["S", "1a", 0.3424, 0.9647, 0.5087], ["S", "1a", 0.3532, 0.5067, 0.775], ["S", "1a", 0.3851, 0.5047, 0.2431], ["S", "1a", 0.3915, 0.0129, 0.0058], ["S", "1a", 0.8438, 0.3524, 0.9934], ["S", "1a", 0.8523, 0.8547, 0.2726], ["S", "1a", 0.8528, 0.823, 0.7412], ["S", "1a", 0.8839, 0.3138, 0.5241]], "relaxed_in": "r²SCAN", "starting_structure": "a calculated one from the Materials Project", "slab": {"atoms": 48, "thickness_A": 23.8, "surface_cell": {"a": 6.42, "b": 6.68, "gamma": 89.9}}}, "ground_state": {"method": "r²SCAN", "program": "dft", "energy_above_hull_meV_per_atom": 8, "magnetic_order": "none"}, "notes_on_the_results": {"notes": ["Another cut of this face gives 0.44 J/m², as the mean of its two sides."]}, "run_times": {"this_property": ["The learned potential PET-OMat, first guess at the structure, which DFT may not use (16 atoms): 11 s on 4 vCPUs (AMD EPYC).", "The learned potential PET-OMat, screening and relaxations of candidate slabs, 3 runs (at most 128 atoms): from 60 s (1 face) to 6.3 min (18 faces) on 16 vCPUs, summing to 8.5 min.", "r²SCAN single point, 15 runs (cell with vacuum): from 21 s (32 atoms, 12 k-points) to 44 s (48 atoms, 12 k-points) on 16 vCPUs (AMD EPYC), summing to 7.9 min.", "r²SCAN single point, 8 runs: from 21 s (16 atoms, 40 k-points) to 38 s (32 atoms, 4 k-points, cell with vacuum) on 4 vCPUs (AMD EPYC), summing to 3.9 min.", "r²SCAN relaxation in a fixed cell, 10 runs (cell with vacuum): from 28 s (32 atoms, 9 k-points, 5 steps) to 55 s (48 atoms, 9 k-points, 5 steps) on 16 vCPUs (AMD EPYC), summing to 6.3 min.", "r²SCAN single point with band energies, 5 runs (48 atoms, cell with vacuum): from 68 s to 87 s (both of those: 12 k-points, bands at 20 k-points) on 16 vCPUs (AMD EPYC), summing to 6.4 min.", "r²SCAN single point with band energies, 2 runs (16 atoms, bands at 1 k-point): 16 s (24 k-points) and 21 s (36 k-points) on 4 vCPUs (AMD EPYC).", "HSE06 single point with band energies (16 atoms, 36 k-points, bands at 1 k-point): 66 s on 16 vCPUs (AMD EPYC).", "HSE06 single point, 5 runs (32 atoms, 4 k-points, cell with vacuum): 5.3 to 7.4 min each on 16 vCPUs (AMD EPYC), summing to 32 min.", "Together these used 17 vCPU-hours.", "These runs were for 5 cuts of its faces together."]}}